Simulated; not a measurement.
{"material": "amorphous Tm₀.₆B₀.₄O₁.₅ on Si", "family": "amorphous insulators on silicon, germanium and other cubic channels", "design": {"channel": "Si", "host": "Tm", "guest": "B", "share": 0.4, "nitrogen": 0}, "what": "one periodic stack of amorphous Tm₀.₆B₀.₄O₁.₅ and Si(001), with two interfaces", "formula": "Tm29B19O88Si88", "method": "A stack is periodic, with two abrupt interfaces on Si(001), and has no native oxide, interlayer, hydrogen or fixed charge. The insulator has just enough extra anions to take the electrons of the faces' cut bonds. The insulator was melted and quenched between the faces by the learned potential PET-MAD, with every mass set to 25 u, under restraints that keep the channel whole, its back bonds free of anions, the anions apart and the film unpolarised. Then r²SCAN relaxed it for up to about eight steps at one k-point, with the channel's inner planes held, and lined up the two sides by the potentials at their atoms. The insulator's edges are medians over 6 cells of the glass alone, which PET-MAD quenched and r²SCAN relaxed. They are from PBE0 with 1/ε∞ of exact exchange, in one snapshot of PET-MAD's zero-point and 300 K vibrations. The channel's edges are HSE06's at r²SCAN's lattice, with the valence edge raised as spin–orbit coupling raises r²SCAN's. The code is our DFT code, but for the channel's lattice and spin–orbit shift and the glass's ε∞, which are VASP's.", "check_against_measurements": {"summary": "This method failed its check, against internal photoemission from one group on 12 channels and photoemission from seven groups on silicon. Between channels, a change in the insulator's conduction edge over the channel's valence edge was 0.68 eV off (root mean square), where 0.5 was allowed and predicting no change gives 0.70. A change of insulator was 0.69 eV off for electrons, against 0.64, and 0.87 for holes, against 0.92. Without silica, both were about twice as far off as predicting no change. Against internal photoemission, the conduction edges of insulators other than silica lay 0.5 eV too low on silicon, on average, and 0.5 eV too high on germanium. Barriers for holes were 0.7 eV too high on average, and Al₂O₃'s and HfO₂'s on silicon 0.9 to 2.3 eV too high. Nine of the alloy channels weren't compared, SiGe among them. The channel's gap, which the barrier for electrons subtracts, is unchecked, as are the density, the permittivity and the bonds.", "properties": {}}, "known_limit": "Where our DFT code holds a lanthanide's 4f shell in the core, it uses pslibrary's PAW files with an added f projector. That projector was set by agreement with VASP, so a repeat in VASP isn't wholly independent.", "caveats": ["The potential feels no long-range field, and it sets where the ions near the interface end up, and so the interface's dipole. Melting eight pairs again in r²SCAN moved their mean barriers by up to 0.7 eV, and the standard errors leave that out.", "A stack has a gap if r²SCAN gives it over 0.3 eV at its one k-point. The others are averaged in, and the mean is unsound if they are the majority.", "The learned potential treated Tm as Lu. DFT has Tm with its 4f shell in the core, so the edges leave out any 4f levels.", "By our own rule, a cell is partly crystallised if its cations' strongest Bragg peak is over half a perfect crystal's. Glassy ones have 0.15 to 0.4 of it, and some lie between.", "The hybrid's gaps of these glasses can miss those of real films by about 2 eV either way. Silica's is 9.9 eV against a measured 8.9 (Afanas'ev and Stesmans, 2000)."], "this_stack": {"electron_barrier_ev": 2.723, "hole_barrier_ev": 3.005, "r2scan_gap_at_one_k_point_ev": 1.259}, "mean_of_all_stacks": {"electron_barrier_ev": 2.362, "hole_barrier_ev": 3.362, "percent_with_a_gap": 100.0}, "partly_crystallised": false, "strongest_bragg_peak_of_the_cations": 0.201, "mean_atom_of_the_channel_faces": {"bonds_to_insulator_anions": 2.0, "bonds_to_insulator_cations": 0.0, "bonds_along_the_face": 0.0, "share_with_under_four_bonds": 0.0}, "largest_force_left_ev_angstrom": 0.173, "quench_ps": 14.7, "structure_from_learned_potential": {"lattice_angstrom": [[10.88, 0.0, 0.0], [0.0, 10.88, 0.0], [0.0, 0.0, 30.193]], "sites_fractional": [["Si", 0.0186, 0.0112, 0.446], ["Si", 0.2128, 0.2238, 0.451], ["Si", 0.9718, 0.4774, 0.4504], ["Si", 0.2823, 0.7431, 0.4562], ["Si", 0.4727, 0.9733, 0.4596], ["Si", 0.7724, 0.265, 0.4462], ["Si", 0.532, 0.5218, 0.4459], ["Si", 0.7322, 0.7294, 0.4484], ["Si", 0.1192, 0.3735, 0.4058], ["Si", 0.371, 0.1187, 0.4112], ["Si", 0.1352, 0.8614, 0.4095], ["Si", 0.3824, 0.6221, 0.4033], ["Si", 0.6296, 0.372, 0.4032], ["Si", 0.8805, 0.1239, 0.4024], ["Si", 0.6219, 0.881, 0.4097], ["Si", 0.8741, 0.6226, 0.4044], ["Si", 0.0011, 0.251, 0.3584], ["Si", 0.2504, 0.9961, 0.3625], ["Si", 0.0027, 0.7496, 0.3618], ["Si", 0.2496, 0.4977, 0.3613], ["Si", 0.495, 0.2455, 0.3628], ["Si", 0.7479, 0.9988, 0.3615], ["Si", 0.5033, 0.7548, 0.3606], ["Si", 0.7498, 0.5, 0.3587], ["Si", 0.125, 0.125, 0.3153], ["Si", 0.375, 0.375, 0.3153], ["Si", 0.125, 0.625, 0.3153], ["Si", 0.375, 0.875, 0.3153], ["Si", 0.625, 0.125, 0.3153], ["Si", 0.875, 0.375, 0.3153], ["Si", 0.625, 0.625, 0.3153], ["Si", 0.875, 0.875, 0.3153], ["Si", 0.0, 0.0, 0.2703], ["Si", 0.25, 0.25, 0.2703], ["Si", 0.0, 0.5, 0.2703], ["Si", 0.25, 0.75, 0.2703], ["Si", 0.5, 0.0, 0.2703], ["Si", 0.75, 0.25, 0.2703], ["Si", 0.5, 0.5, 0.2703], ["Si", 0.75, 0.75, 0.2703], ["Si", 0.125, 0.375, 0.2252], ["Si", 0.375, 0.125, 0.2252], ["Si", 0.125, 0.875, 0.2252], ["Si", 0.375, 0.625, 0.2252], ["Si", 0.625, 0.375, 0.2252], ["Si", 0.875, 0.125, 0.2252], ["Si", 0.625, 0.875, 0.2252], ["Si", 0.875, 0.625, 0.2252], ["Si", 0.0, 0.25, 0.1802], ["Si", 0.25, 0.0, 0.1802], ["Si", 0.0, 0.75, 0.1802], ["Si", 0.25, 0.5, 0.1802], ["Si", 0.5, 0.25, 0.1802], ["Si", 0.75, 0.0, 0.1802], ["Si", 0.5, 0.75, 0.1802], ["Si", 0.75, 0.5, 0.1802], ["Si", 0.125, 0.125, 0.1351], ["Si", 0.375, 0.375, 0.1351], ["Si", 0.125, 0.625, 0.1351], ["Si", 0.375, 0.875, 0.1351], ["Si", 0.625, 0.125, 0.1351], ["Si", 0.875, 0.375, 0.1351], ["Si", 0.625, 0.625, 0.1351], ["Si", 0.875, 0.875, 0.1351], ["Si", 0.9971, 0.0035, 0.0872], ["Si", 0.246, 0.2537, 0.0873], ["Si", 0.002, 0.4991, 0.0896], ["Si", 0.2441, 0.7561, 0.0898], ["Si", 0.4995, 0.9993, 0.0892], ["Si", 0.7537, 0.2476, 0.0929], ["Si", 0.4943, 0.5059, 0.0904], ["Si", 0.7459, 0.7545, 0.0879], ["Si", 0.1249, 0.3827, 0.0389], ["Si", 0.3725, 0.1238, 0.0447], ["Si", 0.1207, 0.8774, 0.0414], ["Si", 0.3689, 0.6332, 0.0443], ["Si", 0.6285, 0.3758, 0.0528], ["Si", 0.8708, 0.1346, 0.0423], ["Si", 0.6201, 0.8782, 0.0395], ["Si", 0.8762, 0.6264, 0.0467], ["Si", 0.9707, 0.2849, 0.995], ["Si", 0.2648, 0.9869, 0.9966], ["Si", 0.0062, 0.733, 0.9977], ["Si", 0.2264, 0.5398, 0.9953], ["Si", 0.5196, 0.2441, 0.0079], ["Si", 0.7207, 0.0337, 0.9972], ["Si", 0.4674, 0.7734, 0.9957], ["Si", 0.7594, 0.4846, 0.0067], ["O", 0.4326, 0.3948, 0.8783], ["B", 0.5807, 0.8776, 0.7118], ["O", 0.9387, 0.9388, 0.4838], ["B", 0.2207, 0.2272, 0.7919], ["O", 0.7705, 0.6976, 0.8711], ["O", 0.548, 0.3593, 0.5516], ["O", 0.6314, 0.6253, 0.464], ["B", 0.9043, 0.8376, 0.5066], ["Tm", 0.6503, 0.1432, 0.6597], ["B", 0.9949, 0.0763, 0.715], ["O", 0.8199, 0.0348, 0.6494], ["Tm", 0.8722, 0.8743, 0.8992], ["O", 0.9427, 0.7408, 0.6236], ["Tm", 0.0016, 0.5751, 0.6586], ["O", 0.5422, 0.5384, 0.7843], ["Tm", 0.5161, 0.1952, 0.9082], ["B", 0.7444, 0.8911, 0.7645], ["Tm", 0.3988, 0.841, 0.8956], ["Tm", 0.5998, 0.3836, 0.8342], ["O", 0.2439, 0.2975, 0.4986], ["O", 0.5199, 0.3005, 0.6717], ["Tm", 0.2763, 0.0057, 0.7889], ["O", 0.5698, 0.186, 0.838], ["O", 0.7971, 0.4783, 0.8302], ["B", 0.8806, 0.0471, 0.6087], ["B", 0.6025, 0.7863, 0.5991], ["Tm", 0.6894, 0.2104, 0.5549], ["O", 0.7083, 0.7949, 0.6229], ["O", 0.6074, 0.5597, 0.8796], ["O", 0.2902, 0.525, 0.9465], ["Tm", 0.1547, 0.1547, 0.626], ["O", 0.1787, 0.7555, 0.66], ["O", 0.4076, 0.8964, 0.8203], ["O", 0.8195, 0.0796, 0.5725], ["B", 0.3178, 0.3367, 0.8808], ["O", 0.9265, 0.1448, 0.7444], ["O", 0.2187, 0.0472, 0.9522], ["O", 0.8455, 0.5072, 0.607], ["O", 0.3243, 0.1886, 0.772], ["O", 0.9914, 0.0205, 0.8955], ["O", 0.4928, 0.7977, 0.7255], ["Tm", 0.1694, 0.5079, 0.5378], ["Tm", 0.8918, 0.6546, 0.8103], ["B", 0.1133, 0.8232, 0.8494], ["O", 0.5442, 0.1415, 0.6007], ["O", 0.9592, 0.6926, 0.712], ["Tm", 0.3998, 0.0062, 0.5696], ["B", 0.466, 0.4371, 0.5336], ["O", 0.7085, 0.2029, 0.4875], ["Tm", 0.0946, 0.8458, 0.5928], ["O", 0.7477, 0.5419, 0.7564], ["O", 0.1317, 0.8694, 0.8074], ["O", 0.6837, 0.535, 0.9641], ["O", 0.4874, 0.713, 0.9464], ["O", 0.2034, 0.8116, 0.8819], ["B", 0.2371, 0.6721, 0.6323], ["O", 0.614, 0.1413, 0.9834], ["O", 0.7251, 0.3254, 0.7797], ["O", 0.9211, 0.238, 0.8491], ["O", 0.8709, 0.3708, 0.4628], ["O", 0.1693, 0.1511, 0.8251], ["Tm", 0.3638, 0.8727, 0.6709], ["Tm", 0.1351, 0.1427, 0.8997], ["B", 0.2164, 0.6193, 0.8033], ["O", 0.5863, 0.4757, 0.7099], ["Tm", 0.805, 0.1526, 0.8006], ["O", 0.0222, 0.5324, 0.4963], ["O", 0.9318, 0.776, 0.9556], ["O", 0.0087, 0.0197, 0.607], ["O", 0.2838, 0.0152, 0.6309], ["O", 0.6959, 0.3162, 0.8994], ["O", 0.1319, 0.3199, 0.5652], ["O", 0.4979, 0.0008, 0.9013], ["O", 0.3718, 0.451, 0.6964], ["O", 0.2609, 0.922, 0.7267], ["B", 0.6462, 0.6761, 0.8677], ["O", 0.7039, 0.8442, 0.7223], ["O", 0.1517, 0.461, 0.6884], ["Tm", 0.8567, 0.8417, 0.6756], ["O", 0.6001, 0.695, 0.5665], ["O", 0.3002, 0.186, 0.565], ["O", 0.8243, 0.8265, 0.7878], ["O", 0.9868, 0.5052, 0.89], ["O", 0.7965, 0.7715, 0.4967], ["B", 0.2621, 0.4067, 0.6789], ["O", 0.9272, 0.4258, 0.7712], ["Tm", 0.493, 0.5081, 0.9359], ["O", 0.2522, 0.6645, 0.7629], ["Tm", 0.7982, 0.49, 0.904], ["O", 0.9638, 0.7918, 0.542], ["O", 0.3599, 0.6712, 0.6308], ["O", 0.4758, 0.3252, 0.9657], ["Tm", 0.4301, 0.3049, 0.6078], ["O", 0.0975, 0.5851, 0.8133], ["O", 0.9069, 0.3924, 0.6679], ["B", 0.6234, 0.5214, 0.7501], ["O", 0.1517, 0.3254, 0.7771], ["O", 0.3647, 0.8784, 0.98], ["O", 0.2642, 0.6609, 0.5017], ["O", 0.8624, 0.3906, 0.9825], ["O", 0.7785, 0.0004, 0.9499], ["O", 0.3708, 0.4778, 0.5614], ["Tm", 0.1547, 0.5962, 0.8925], ["O", 0.2067, 0.3912, 0.8729], ["B", 0.2211, 0.2623, 0.5425], ["Tm", 0.3964, 0.7009, 0.5608], ["Tm", 0.114, 0.7987, 0.7372], ["O", 0.5528, 0.977, 0.6863], ["O", 0.7521, 0.3027, 0.6195], ["O", 0.5016, 0.0244, 0.5083], ["Tm", 0.4362, 0.7101, 0.7901], ["O", 0.689, 0.9999, 0.7742], ["O", 0.3243, 0.217, 0.8938], ["O", 0.1156, 0.1144, 0.4672], ["O", 0.7658, 0.0268, 0.86], ["O", 0.2655, 0.3113, 0.6489], ["Tm", 0.8093, 0.6791, 0.5754], ["O", 0.1609, 0.614, 0.6007], ["O", 0.0044, 0.235, 0.9461], ["Tm", 0.5835, 0.9922, 0.8373], ["O", 0.5636, 0.7617, 0.8531], ["O", 0.0724, 0.1479, 0.6891], ["O", 0.9915, 0.9506, 0.7126], ["Tm", 0.0352, 0.3855, 0.8325], ["O", 0.114, 0.6344, 0.9791], ["O", 0.303, 0.6219, 0.837], ["O", 0.4983, 0.857, 0.6027], ["O", 0.0032, 0.7649, 0.8588], ["O", 0.2723, 0.8525, 0.5624], ["B", 0.8298, 0.3969, 0.6312], ["Tm", 0.0242, 0.3246, 0.7225], ["B", 0.4906, 0.4064, 0.6944], ["O", 0.3815, 0.8524, 0.4693], ["Tm", 0.8425, 0.1578, 0.906], ["B", 0.8002, 0.4345, 0.7824], ["O", 0.4642, 0.4775, 0.4912]]}, "structure_after_r2scan": {"lattice_angstrom": [[10.88, 0.0, 0.0], [0.0, 10.88, 0.0], [0.0, 0.0, 30.193]], "sites_fractional": [["Si", 0.0201, 0.0108, 0.4462], ["Si", 0.2115, 0.2243, 0.4504], ["Si", 0.9689, 0.4763, 0.4512], ["Si", 0.2854, 0.7415, 0.4553], ["Si", 0.4743, 0.9704, 0.4581], ["Si", 0.7785, 0.2613, 0.442], ["Si", 0.5363, 0.5225, 0.4454], ["Si", 0.736, 0.7296, 0.4477], ["Si", 0.12, 0.3764, 0.4064], ["Si", 0.3714, 0.1187, 0.4118], ["Si", 0.1364, 0.8602, 0.4105], ["Si", 0.3862, 0.6223, 0.4029], ["Si", 0.6309, 0.371, 0.403], ["Si", 0.8874, 0.1217, 0.4001], ["Si", 0.6248, 0.8811, 0.4096], ["Si", 0.8763, 0.6222, 0.4042], ["Si", 0.0046, 0.2533, 0.3577], ["Si", 0.25, 0.9957, 0.3626], ["Si", 0.0038, 0.7502, 0.3617], ["Si", 0.2509, 0.4989, 0.3611], ["Si", 0.4954, 0.2457, 0.3625], ["Si", 0.7494, 0.9994, 0.3607], ["Si", 0.505, 0.7557, 0.36], ["Si", 0.7502, 0.5005, 0.3586], ["Si", 0.125, 0.125, 0.3153], ["Si", 0.375, 0.375, 0.3153], ["Si", 0.125, 0.625, 0.3153], ["Si", 0.375, 0.875, 0.3153], ["Si", 0.625, 0.125, 0.3153], ["Si", 0.875, 0.375, 0.3153], ["Si", 0.625, 0.625, 0.3153], ["Si", 0.875, 0.875, 0.3153], ["Si", 0.0, 0.0, 0.2703], ["Si", 0.25, 0.25, 0.2703], ["Si", 0.0, 0.5, 0.2703], ["Si", 0.25, 0.75, 0.2703], ["Si", 0.5, 0.0, 0.2703], ["Si", 0.75, 0.25, 0.2703], ["Si", 0.5, 0.5, 0.2703], ["Si", 0.75, 0.75, 0.2703], ["Si", 0.125, 0.375, 0.2252], ["Si", 0.375, 0.125, 0.2252], ["Si", 0.125, 0.875, 0.2252], ["Si", 0.375, 0.625, 0.2252], ["Si", 0.625, 0.375, 0.2252], ["Si", 0.875, 0.125, 0.2252], ["Si", 0.625, 0.875, 0.2252], ["Si", 0.875, 0.625, 0.2252], ["Si", 0.0, 0.25, 0.1802], ["Si", 0.25, 0.0, 0.1802], ["Si", 0.0, 0.75, 0.1802], ["Si", 0.25, 0.5, 0.1802], ["Si", 0.5, 0.25, 0.1802], ["Si", 0.75, 0.0, 0.1802], ["Si", 0.5, 0.75, 0.1802], ["Si", 0.75, 0.5, 0.1802], ["Si", 0.125, 0.125, 0.1351], ["Si", 0.375, 0.375, 0.1351], ["Si", 0.125, 0.625, 0.1351], ["Si", 0.375, 0.875, 0.1351], ["Si", 0.625, 0.125, 0.1351], ["Si", 0.875, 0.375, 0.1351], ["Si", 0.625, 0.625, 0.1351], ["Si", 0.875, 0.875, 0.1351], ["Si", 0.9969, 0.0032, 0.0877], ["Si", 0.246, 0.2532, 0.0878], ["Si", 0.0015, 0.4988, 0.0901], ["Si", 0.2439, 0.7559, 0.0901], ["Si", 0.498, 0.9996, 0.0896], ["Si", 0.7545, 0.2465, 0.0934], ["Si", 0.4944, 0.5053, 0.0909], ["Si", 0.7454, 0.7541, 0.0887], ["Si", 0.1237, 0.3811, 0.0394], ["Si", 0.37, 0.1225, 0.0448], ["Si", 0.1192, 0.8764, 0.042], ["Si", 0.3686, 0.6312, 0.045], ["Si", 0.628, 0.3747, 0.054], ["Si", 0.8694, 0.1321, 0.0425], ["Si", 0.6175, 0.8756, 0.0406], ["Si", 0.8737, 0.625, 0.0476], ["Si", 0.9685, 0.2836, 0.9966], ["Si", 0.2624, 0.9841, 0.997], ["Si", 0.0042, 0.7311, 0.9994], ["Si", 0.2243, 0.5393, 0.9968], ["Si", 0.5192, 0.2427, 0.0099], ["Si", 0.7167, 0.0303, 0.999], ["Si", 0.4651, 0.7715, 0.9965], ["Si", 0.7577, 0.4829, 0.0078], ["O", 0.4261, 0.3929, 0.8805], ["B", 0.576, 0.8679, 0.7103], ["O", 0.9393, 0.9434, 0.4851], ["B", 0.2205, 0.2177, 0.7905], ["O", 0.7662, 0.691, 0.8732], ["O", 0.5319, 0.3232, 0.5436], ["O", 0.6353, 0.6259, 0.4633], ["B", 0.9082, 0.838, 0.5066], ["Tm", 0.6547, 0.1298, 0.6496], ["B", 0.9995, 0.0579, 0.7142], ["O", 0.8248, 0.0172, 0.653], ["Tm", 0.8642, 0.8686, 0.9013], ["O", 0.946, 0.7329, 0.6225], ["Tm", 0.0082, 0.5634, 0.6566], ["O", 0.5425, 0.5259, 0.7836], ["Tm", 0.504, 0.1883, 0.9108], ["B", 0.7433, 0.8854, 0.7647], ["Tm", 0.3977, 0.8344, 0.8951], ["Tm", 0.5938, 0.3731, 0.8361], ["O", 0.24, 0.2994, 0.4986], ["O", 0.5201, 0.2824, 0.6683], ["Tm", 0.2712, 0.9928, 0.7877], ["O", 0.5424, 0.1822, 0.8407], ["O", 0.8, 0.469, 0.8312], ["B", 0.865, 0.0364, 0.6099], ["B", 0.6055, 0.7764, 0.5955], ["Tm", 0.6402, 0.1519, 0.5398], ["O", 0.7091, 0.7858, 0.6206], ["O", 0.6063, 0.5496, 0.8803], ["O", 0.2881, 0.5244, 0.948], ["Tm", 0.1382, 0.1477, 0.6213], ["O", 0.1791, 0.7345, 0.6596], ["O", 0.4093, 0.8894, 0.8187], ["O", 0.7749, 0.071, 0.5811], ["B", 0.31, 0.3395, 0.885], ["O", 0.9524, 0.1224, 0.7497], ["O", 0.2134, 0.0419, 0.9526], ["O", 0.8467, 0.4995, 0.6092], ["O", 0.3083, 0.1719, 0.7636], ["O", 0.985, 0.0123, 0.8989], ["O", 0.4891, 0.7869, 0.7248], ["Tm", 0.1696, 0.499, 0.5351], ["Tm", 0.889, 0.6478, 0.814], ["B", 0.1087, 0.8196, 0.8493], ["O", 0.5162, 0.1216, 0.5987], ["O", 0.9582, 0.677, 0.7105], ["Tm", 0.3812, 0.9881, 0.5677], ["B", 0.4635, 0.4201, 0.5308], ["O", 0.7167, 0.182, 0.48], ["Tm", 0.0974, 0.8445, 0.5948], ["O", 0.7485, 0.52, 0.7569], ["O", 0.1235, 0.8601, 0.8062], ["O", 0.6816, 0.5325, 0.9652], ["O", 0.4873, 0.7103, 0.9474], ["O", 0.2019, 0.8134, 0.8806], ["B", 0.2404, 0.6568, 0.6303], ["O", 0.6118, 0.139, 0.9848], ["O", 0.723, 0.3069, 0.7853], ["O", 0.9342, 0.2282, 0.8547], ["O", 0.8695, 0.3677, 0.4625], ["O", 0.1819, 0.1455, 0.8268], ["Tm", 0.36, 0.8592, 0.6703], ["Tm", 0.1266, 0.1384, 0.8999], ["B", 0.2144, 0.6137, 0.8037], ["O", 0.5886, 0.4509, 0.7104], ["Tm", 0.8255, 0.1433, 0.803], ["O", 0.0126, 0.5301, 0.4985], ["O", 0.9268, 0.7717, 0.9576], ["O", 0.9893, 0.0195, 0.5994], ["O", 0.2509, 0.9871, 0.6251], ["O", 0.6919, 0.3072, 0.8996], ["O", 0.1254, 0.3119, 0.5649], ["O", 0.4949, 0.994, 0.9011], ["O", 0.3774, 0.4385, 0.6897], ["O", 0.2565, 0.9066, 0.7251], ["B", 0.6422, 0.6671, 0.869], ["O", 0.6988, 0.84, 0.7229], ["O", 0.1569, 0.4486, 0.6884], ["Tm", 0.8528, 0.8238, 0.6762], ["O", 0.6061, 0.6822, 0.5641], ["O", 0.2865, 0.1699, 0.562], ["O", 0.8201, 0.8144, 0.7875], ["O", 0.9824, 0.5091, 0.8893], ["O", 0.8004, 0.7722, 0.4958], ["B", 0.2637, 0.3928, 0.6765], ["O", 0.9238, 0.3938, 0.7721], ["Tm", 0.4902, 0.5052, 0.9375], ["O", 0.256, 0.6549, 0.7633], ["Tm", 0.7963, 0.4819, 0.9054], ["O", 0.968, 0.791, 0.5415], ["O", 0.3635, 0.6644, 0.6283], ["O", 0.4744, 0.3246, 0.9681], ["Tm", 0.4228, 0.2929, 0.6064], ["O", 0.0928, 0.5834, 0.8114], ["O", 0.9192, 0.3813, 0.6677], ["B", 0.6243, 0.5016, 0.75], ["O", 0.1546, 0.3217, 0.7796], ["O", 0.3621, 0.8754, 0.9807], ["O", 0.2652, 0.6496, 0.4982], ["O", 0.8612, 0.3899, 0.9832], ["O", 0.7713, 0.9932, 0.9516], ["O", 0.3746, 0.4641, 0.5605], ["Tm", 0.151, 0.5968, 0.8944], ["O", 0.2008, 0.3956, 0.8754], ["B", 0.2131, 0.2545, 0.5414], ["Tm", 0.4017, 0.6843, 0.5579], ["Tm", 0.1123, 0.7799, 0.7367], ["O", 0.5467, 0.9623, 0.683], ["O", 0.7503, 0.2966, 0.6258], ["O", 0.5077, 0.0235, 0.5078], ["Tm", 0.4386, 0.6996, 0.7906], ["O", 0.6977, 0.9981, 0.7752], ["O", 0.3122, 0.2233, 0.9018], ["O", 0.115, 0.1157, 0.4677], ["O", 0.7615, 0.0286, 0.8611], ["O", 0.2594, 0.293, 0.6479], ["Tm", 0.8165, 0.6684, 0.5738], ["O", 0.1663, 0.5949, 0.5995], ["O", 0.0012, 0.2318, 0.9479], ["Tm", 0.5795, 0.9954, 0.8361], ["O", 0.5589, 0.7508, 0.8539], ["O", 0.0587, 0.1346, 0.6845], ["O", 0.9941, 0.9325, 0.7106], ["Tm", 0.0346, 0.3823, 0.8337], ["O", 0.1122, 0.6338, 0.9801], ["O", 0.298, 0.6187, 0.8382], ["O", 0.4999, 0.847, 0.5962], ["O", 0.0005, 0.7614, 0.8611], ["O", 0.2679, 0.8295, 0.5592], ["B", 0.8317, 0.3872, 0.6337], ["Tm", 0.0318, 0.3094, 0.7226], ["B", 0.4945, 0.3875, 0.6913], ["O", 0.3836, 0.8514, 0.4716], ["Tm", 0.8357, 0.1535, 0.9099], ["B", 0.7995, 0.4168, 0.7846], ["O", 0.4711, 0.4821, 0.4919]]}, "definitions": "The barrier for holes is the channel's valence edge less the insulator's, and that for electrons is the insulator's conduction edge less the channel's. By our own rule, the glass's valence edge passes over one filled level for every 20 anions, which in oxides usually puts it 0.2 to 0.7 eV under the highest, and with nitrogen can put it further. Its conduction edge passes over up to as many empty levels that are spread over fewer than ten atoms.", "run_times": ["r²SCAN and HSE06 on the channel's crystal in our DFT code (8 atoms): 26 s on 16 vCPUs (Intel Xeon).", "melt, quench and vibrations of the glass with PET-MAD, 6 runs (110 atoms): 1,004 to 1,323 s each on 4 vCPUs (Intel Xeon).", "r²SCAN relaxation of the glass in our DFT code, 6 runs (110 atoms): 260 to 825 s each on 16 vCPUs (AMD EPYC, Intel Xeon).", "levels of the glass in our DFT code, once with HSE06 and twice with dielectric-dependent PBE0, 6 runs (110 atoms): 285 to 583 s each on 16 vCPUs (AMD EPYC, Intel Xeon).", "melt and quench of the insulator on the channel with PET-MAD, 10 runs (224 atoms): 722 to 1,445 s each on 16 vCPUs (AMD EPYC, Intel Xeon).", "r²SCAN relaxation of the stack in our DFT code, 10 runs (224 atoms): 146 to 671 s each on 16 vCPUs (Intel Xeon)."]}